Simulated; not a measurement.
{"formula": "Y3ZrZn4", "space_group": "P4/mmm", "property": "altermagnetism and spin splitting", "method": {"name": "r²SCAN", "program": "dft", "known_error": "Its classing of a given order agreed with a second analysis for all 137 antiferromagnets in our tests, so it is as sure as the calculated order and structure."}, "notes": ["In the calculated order, spins are opposed in all of the Zr–Zr pairs at 3.52 Å and in none at 4.97 Å. The real crystal's pattern can be another."], "caution": "The crystal's structure or ground state is in some doubt; see the notes after the results.", "structure": {"cell": {"a": 3.515, "c": 13.907}, "sites": [["Y", "1a", 0, 0, 0], ["Y", "2g", 0, 0, 0.2598], ["Zr", "1b", 0, 0, 0.5], ["Zn", "2h", 0.5, 0.5, 0.13], ["Zn", "2h", 0.5, 0.5, 0.3925]], "relaxed_in": "r²SCAN", "starting_structure": "a calculated one from the Alexandria database"}, "values": {"is_altermagnet": false, "largest_spin_moment_within_a_sphere_μB": 0.21}, "ground_state": {"method": "r²SCAN", "program": "dft", "energy_above_hull_meV_per_atom": 21, "magnetic_order": "antiferromagnetic"}, "notes_on_the_results": {"notes": ["It isn't an altermagnet, since a translation takes one spin's atoms to the other's, which makes the two spins' bands the same at every k-point. None of the orders that were searched is one.", "The remaining notes are on the crystal's structure and ground state.", "DFT often gives a metal weak moments that the real one lacks, so this one's may not be real."]}}